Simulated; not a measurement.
{"formula": "Na2MnCl4", "space_group": "Pbam", "property": "electronic permittivity and Born charges", "method": {"name": "HSE06 perturbation theory, with the ions held, on the structure from r²SCAN+U (U = 1.7 eV on Mn), in its magnetic order", "program": "dft", "known_error": "In our tests of HSE06 on 15 magnetic insulators, beside four in which it gave no value or didn't finish, the electronic permittivity was typically 6% from the measured one, and no crystal's mean error was much over 10%, except in two compounds of Eu, whose values were 20 and 51% too high."}, "notes": ["The indices and the reflectance, at normal incidence, hold well below the gap and above the vibrations, and the polarisability is by Clausius and Mossotti's relation. A single permittivity is a mean over directions, and the single index and the reflectance follow from the mean electronic permittivity. The principal indices are listed lowest first, and the birefringence is their spread.", "Tensors have x along a and y in the plane of a and b, and a Born tensor is that of the atom at its site's listed position, with a row for each direction of the field. An element's sites are numbered in the structure's order.", "The structure's stability wasn't tested in HSE06.", "The remaining notes are on the crystal's structure and ground state.", "A real form can lie above another if it is made at high pressure or temperature. DFT can also misrank two forms, as r²SCAN puts rutile above anatase, and hcp Co above bcc.", "In our tests on five chlorides and bromides, the gap in r²SCAN with a U was up to 1.5 eV too narrow.", "r²SCAN+U can choose the wrong magnetic order, or give one to a crystal that really has none."], "caution": "Some of these results are doubtful; see the notes after them.", "values": {"electronic_permittivity": 2.72, "refractive_index": 1.65, "principal_refractive_indices": [1.626, 1.653, 1.667], "birefringence": 0.041, "reflectance_below_the_gap": 0.06, "electronic_polarisability_Å3_per_formula_unit": 13.8, "electronic_permittivity_tensor": [[2.64, 0, 0], [0, 2.73, 0], [0, 0, 2.78]], "born_charges_e": [{"site": "Na", "mean": 1.16, "tensor": [[1.25, 0.06, 0], [0.14, 1.16, 0], [0, 0, 1.07]]}, {"site": "Mn", "mean": 2.25, "tensor": [[1.88, -0.15, 0], [-0.07, 2.23, 0], [0, 0, 2.63]]}, {"site": "Cl1", "mean": -1.18, "tensor": [[-1.23, -0.14, 0], [-0.17, -0.94, 0], [0, 0, -1.38]]}, {"site": "Cl2", "mean": -1.1, "tensor": [[-0.96, 0.15, 0], [0.12, -1.34, 0], [0, 0, -1.01]]}]}, "structure": {"cell": {"a": 6.918, "b": 11.899, "c": 3.845}, "sites": [["Na", "4g", 0.086, 0.319, 0], ["Mn", "2b", 0, 0, 0.5], ["Cl", "4g", 0.2405, 0.044, 0], ["Cl", "4h", 0.1223, 0.8018, 0.5]], "relaxed_in": "r²SCAN+U (U = 1.7 eV on Mn)", "starting_structure": "a measured one from the Crystallography Open Database"}, "ground_state": {"method": "r²SCAN+U", "program": "dft", "energy_above_hull_meV_per_atom": 8, "magnetic_order": "antiferromagnetic", "kind_of_order_is_decided_in_this_method": false}, "notes_on_the_results": {"notes": ["Those differ slightly, which adds to the error of any difference between the runs, and can by itself fail a check.", "The field's k-mesh was a little too coarse. So HSE06's response is corrected by half of the change that PBEsol+U shows from that mesh to a converged one, since HSE06's electronic permittivity changed by about that share in our tests. Uncorrected, the mean electronic permittivity is 2.70.", "The remaining notes are on the crystal's structure and ground state.", "The crystal lies 8 meV per atom above another structure of this formula, one from Alexandria in space group Cmmm.", "The magnetic order is undecided, since the lowest states are too close to rank with confidence.", "The gap depends on the order: in r²SCAN+U and on the same k-points, another state, with a net moment of 5.0 μB per formula unit, has a gap that is 0.11 eV narrower."]}, "run_times": {"this_property": ["HSE06 single point (14 atoms, 8 k-points, spin-polarised): 19 s on 16 vCPUs (AMD EPYC).", "HSE06 DFPT permittivity and Born charges with their ground state (14 atoms, 8 k-points, spin-polarised): 12 min on 16 vCPUs (AMD EPYC).", "PBEsol+U single point (14 atoms, 30 k-points, spin-polarised): 8 s on 4 vCPUs (AMD EPYC).", "PBEsol+U single point (14 atoms, 120 k-points, spin-polarised): 14 s on 16 vCPUs (AMD EPYC).", "PBEsol+U single point with band energies, 4 runs (14 atoms, 120 k-points, spin-polarised): from 10 s (bands at 17 k-points) to 18 s (bands at 87 k-points) on 16 vCPUs (AMD EPYC), summing to 53 s.", "PBEsol+U DFPT permittivity and Born charges with their ground state (14 atoms, 8 k-points, spin-polarised): 67 s on 4 vCPUs (AMD EPYC).", "PBEsol+U DFPT permittivity and Born charges with their ground state (14 atoms, 30 k-points, further k-points of its own for the field's response, spin-polarised): 27 s on 16 vCPUs (AMD EPYC).", "Together these used 3.8 vCPU-hours."]}}